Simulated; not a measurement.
{"formula": "RbLa(CO3)2", "space_group": "C2/c", "property": "electric field gradients and quadrupole couplings", "method": {"name": "r²SCAN", "program": "dft", "known_error": "In our tests on 74 crystals, 83 quadrupole couplings of various elements lay typically 10% from the measured ones, and within 25% four times in five, though small ones can be far off."}, "notes": ["The gradients are for atoms at rest. Vzz is the tensor's principal value of largest size. A coupling is the size of eQVzz/h, for the isotope's tabulated quadrupole moment Q (Stone, IAEA, INDC(NDS)-0833, 2021). A site's number counts its element's sites in the structure's order.", "The remaining notes are on the crystal's structure and ground state.", "The gap in r²SCAN is typically 20 to 30% too narrow, by our tests."], "caution": "Some of these results are doubtful; see the notes after them.", "structure": {"cell": {"a": 8.959, "b": 9.909, "c": 7.28, "beta": 111.8}, "sites": [["Rb", "4e", 0, 0.1238, 0.25], ["La", "4e", 0, 0.6052, 0.25], ["C", "8f", 0.2317, 0.3837, 0.2625], ["O", "8f", 0.0925, 0.3858, 0.1162], ["O", "8f", 0.1735, 0.2158, 0.7142], ["O", "8f", 0.2339, 0.0162, 0.6174]], "relaxed_in": "r²SCAN", "starting_structure": "a calculated one from the Open Quantum Materials Database"}, "values": {"sites": {"Rb": {"Vzz_1e21_V_per_m2": -1.86, "asymmetry": 0.78, "isotope": "87Rb", "quadrupole_coupling_size_MHz": 6.0, "highest_NQR_line_MHz": 3.29}, "La": {"Vzz_1e21_V_per_m2": -6.04, "asymmetry": 0.8, "Vzz_axis": "at 66° to its shortest bond (to O)", "isotope": "139La", "quadrupole_coupling_size_MHz": 30.1, "highest_NQR_line_MHz": 6.0}, "C": {"Vzz_1e21_V_per_m2": 2.94, "asymmetry": 0.21}, "O1": {"Vzz_1e21_V_per_m2": 12.1, "asymmetry": 0.66, "isotope": "17O", "quadrupole_coupling_size_MHz": 7.48, "highest_NQR_line_MHz": 2.09}, "O2": {"Vzz_1e21_V_per_m2": -12.2, "asymmetry": 0.94, "isotope": "17O", "quadrupole_coupling_size_MHz": 7.54, "highest_NQR_line_MHz": 2.01}, "O3": {"Vzz_1e21_V_per_m2": 11.1, "asymmetry": 0.99, "isotope": "17O", "quadrupole_coupling_size_MHz": 6.9, "highest_NQR_line_MHz": 1.83}}}, "ground_state": {"method": "r²SCAN", "program": "dft", "energy_above_hull_meV_per_atom": 0, "magnetic_order": "none"}, "notes_on_the_results": {"notes": ["Where the asymmetry is near 1, Vzz's sign and axis say little."]}, "run_times": {"this_property": ["r²SCAN single point with electric field gradients (20 atoms, 144 k-points): 11 s on 16 vCPUs (Intel Xeon)."]}}